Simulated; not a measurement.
{"material": "amorphous SiO₂/largely crystalline HfO₂ with an oxide layer of 50% La and 50% Tm", "family": "dipole layers between amorphous silica and largely crystalline hafnia", "design": {"dopant": "La", "codopant": "Tm", "share": 50}, "added_cations_1e14_per_cm2": {"La": 3.63, "Tm": 3.63}, "method": "Learned potentials made this structure. NEP89 quenched the two films, and PET-MAD relaxed them, and then, with every mass set to 25 u, melted the middle of the stack at 5000 K, held it at 3200 K for 4.5 ps, cooled it to 1400 K in 9 ps and then to 100 K, and relaxed it. r²SCAN in our DFT code at 500 eV (PAW, Γ point, dipole correction) then relaxed it for up to 12 steps, towards 0.12 eV/Å. Atoms tagged 0 stayed where the potentials put them, and those tagged 2 moved as one body. The undoped stacks' and crystalline oxides' values were calculated beforehand in our DFT code, with the same PAW files. A threshold shift is the vacuum step of a blank, which is the same stack with a layer of HfO₂, less this stack's. The learned potential is poor for open 4f shells, so it melted Lu in place of Tm, and only the DFT relaxation tells the two apart. There Tm is trivalent, with its 4f electrons held in the core, so their levels are left out of the gap.", "check_against_measurements": "This method missed its check: for six elements, differences between mean shifts were 0.32 V off, where 0.25 was allowed and predicting no change gives 0.44. That supports a large change's direction, and not its size. The other quantities are unchecked. No measured shift was compared for Tm.", "limits": "There is no silicon channel, gate metal or fixed charge, and the layer was put at the interface by hand. The potentials have no explicit long-range electrostatics. PET-MAD's energies favour large dipoles more than r²SCAN's do, so it probably exaggerates differences between layers. The slab's free faces can set its gap. The melt's height is fixed by an assumed volume for each oxide, which the added thickness mostly repeats.", "note": "This is one small glass. Its step scatters from glass to glass by 0.6 to 1.2 V, depending on the layer, so only the mean of many is a prediction. A state's shares are as our DFT code divides it among the atoms, and another division would give other shares.", "caution": "Some of these results are doubtful; see the notes after them.", "zero_of_the_shifts": "The blank only adds HfO₂ to HfO₂, which should shift nothing, yet its vacuum step lies 0.26 ± 0.05 V from that of the stack with no layer, for an unknown cause. So the zero of these shifts is unsure by about that much, and those from the blank were mostly more negative than the measured ones.", "threshold_shift_of_all_cells_V": {"mean": -0.441, "standard_error": 0.075, "cells": 128, "mean_from_the_stack_with_no_layer": -0.177}, "r2SCAN": {"vacuum_step_hafnia_less_silica_eV": -1.024, "slab_gap_eV": 3.941, "highest_filled_state_shares": {"O": 0.88, "Si": 0.01, "Hf": 0.01, "La": 0.09, "Tm": 0.01}, "lowest_empty_state_shares": {"O": 0.39, "Si": 0.0, "Hf": 0.49, "La": 0.11, "Tm": 0.0}, "threshold_shift_V": -0.371, "largest_force_left_eV_per_angstrom": 0.207, "dopants": {"La": {"effective_coordination_number": 4.76, "oxygen_bond_angstrom": 2.401, "share_of_its_oxygens_on_Si": 0.32, "share_of_its_oxygens_on_Hf": 0.64}, "Tm": {"effective_coordination_number": 5.22, "oxygen_bond_angstrom": 2.212, "share_of_its_oxygens_on_Si": 0.41, "share_of_its_oxygens_on_Hf": 0.59}}, "Si_O_Si_bridges": 41, "oxygens_on_one_Si": 14, "O_O_bonds": 0}, "structure_from_the_learned_potentials": {"cell_angstrom": [10.5, 10.5, 29.0], "elements": "O O Si O Si O O O O O Si Si O O O O O O O Si O O Si O O O O O Si O O O O Si O Si O Si O O Si O O O Si O O O Si O Si Si Si Si Si O O O O O O O O O Si Si Si Si O Si O Si O O O Hf O O O O O O O Hf Hf O O O O O Hf Hf O O O O O O Hf Hf O O Hf O Hf O O Hf Hf O Hf Hf O O Hf O Hf O O Hf O O O O O O Hf O Hf O O Hf O O O Hf O Hf Hf O O Hf Hf O O La O Tm O O O O La Tm O O O Tm O La O O La Tm", "tags": "11101100100001111100010011001010101110101001101101000000001100000111111121221212111222211121221111211111122112211222122221212222112211121122211211111111111111111111", "positions_angstrom": [[0.548, 3.317, 11.718], [10.226, 4.33, 9.379], [2.178, 0.534, 9.373], [2.556, 7.418, 8.581], [10.45, 1.802, 11.294], [4.378, 2.854, 19.918], [2.048, 0.667, 7.754], [3.734, 3.728, 5.821], [1.786, 9.5, 9.705], [0.396, 8.59, 7.537], [4.088, 7.032, 8.231], [5.14, 9.681, 6.702], [4.251, 5.845, 7.144], [5.022, 10.419, 11.826], [0.877, 1.061, 15.313], [8.26, 4.389, 12.335], [0.056, 7.537, 9.774], [0.346, 5.849, 11.605], [7.866, 5.01, 7.432], [4.957, 4.532, 6.505], [5.914, 10.472, 7.904], [8.237, 10.497, 9.147], [1.022, 4.642, 8.395], [4.654, 8.32, 7.441], [9.311, 3.838, 15.483], [6.364, 8.944, 10.074], [7.579, 8.41, 7.732], [7.849, 2.363, 8.171], [3.208, 3.252, 18.811], [9.134, 9.117, 5.66], [10.355, 1.146, 12.746], [1.551, 3.405, 7.483], [7.204, 4.262, 9.807], [1.189, 8.236, 8.885], [7.207, 9.132, 12.65], [9.831, 7.081, 11.13], [4.906, 7.865, 11.925], [7.139, 3.821, 8.251], [3.472, 5.68, 11.895], [9.204, 5.132, 5.289], [0.677, 4.562, 10.706], [6.347, 9.361, 5.627], [3.873, 10.435, 6.029], [1.987, 4.839, 9.714], [5.967, 9.082, 11.656], [7.524, 7.031, 5.546], [4.535, 2.413, 11.982], [1.045, 1.369, 10.179], [2.306, 0.413, 6.171], [3.667, 0.982, 9.863], [7.704, 5.474, 5.883], [7.001, 9.549, 8.727], [0.225, 5.644, 5.676], [2.143, 3.384, 5.941], [7.676, 8.526, 6.107], [5.615, 3.677, 7.722], [6.231, 4.824, 5.477], [2.024, 1.841, 5.437], [4.792, 6.573, 9.609], [8.998, 1.959, 10.61], [0.423, 7.21, 5.22], [0.58, 5.734, 7.27], [1.295, 9.807, 5.505], [1.266, 4.502, 5.112], [0.193, 8.676, 5.945], [4.742, 6.4, 11.23], [7.504, 5.114, 11.136], [7.861, 1.512, 9.568], [8.356, 6.49, 10.798], [5.655, 2.018, 15.954], [6.358, 1.525, 10.211], [4.906, 1.298, 10.916], [9.179, 6.92, 22.054], [6.968, 2.804, 19.268], [7.429, 9.672, 23.827], [5.682, 8.384, 23.447], [6.872, 5.004, 17.853], [2.184, 4.4, 21.864], [2.522, 8.39, 19.163], [3.933, 1.99, 23.886], [9.449, 1.78, 17.827], [7.538, 0.652, 20.229], [5.142, 1.399, 17.421], [9.186, 3.141, 23.452], [0.431, 0.556, 22.353], [5.687, 4.392, 21.867], [0.435, 1.99, 23.881], [8.115, 7.57, 18.584], [0.329, 0.819, 20.178], [9.473, 5.757, 17.295], [9.18, 8.384, 23.446], [9.058, 5.92, 19.338], [3.926, 9.674, 23.822], [7.43, 7.232, 23.874], [3.947, 0.322, 20.226], [0.499, 5.231, 14.259], [4.233, 5.973, 20.126], [7.229, 5.776, 20.281], [7.431, 5.801, 22.347], [7.666, 7.186, 16.559], [2.156, 6.377, 17.554], [1.281, 10.145, 17.757], [5.762, 4.417, 19.528], [2.488, 2.787, 13.734], [2.1, 10.358, 19.653], [3.928, 7.234, 23.873], [3.931, 4.429, 23.819], [5.666, 1.165, 19.411], [2.123, 8.438, 17.017], [0.427, 9.675, 23.818], [3.93, 5.803, 22.347], [0.708, 5.47, 16.203], [9.247, 3.896, 19.133], [7.435, 1.988, 23.888], [3.932, 0.556, 22.359], [0.433, 4.431, 23.815], [5.535, 9.636, 16.593], [5.685, 9.642, 21.869], [2.182, 6.922, 22.049], [5.686, 3.138, 23.454], [2.184, 1.67, 22.065], [5.858, 9.818, 18.558], [5.681, 6.916, 22.057], [6.932, 5.683, 15.347], [2.179, 9.646, 21.863], [9.183, 4.395, 21.864], [2.184, 3.142, 23.45], [5.684, 1.667, 22.072], [9.051, 1.956, 19.809], [0.355, 6.271, 20.157], [9.182, 1.67, 22.068], [7.433, 0.553, 22.36], [2.042, 4.258, 19.219], [7.198, 2.34, 16.241], [9.958, 8.049, 12.38], [2.18, 8.386, 23.443], [1.061, 7.552, 15.646], [2.274, 6.215, 19.531], [0.43, 5.805, 22.342], [7.436, 4.428, 23.822], [9.175, 9.645, 21.867], [0.854, 1.659, 17.122], [8.313, 3.642, 17.186], [0.432, 7.235, 23.869], [6.019, 5.508, 11.72], [3.221, 0.528, 13.798], [2.489, 1.81, 18.432], [4.968, 5.377, 16.21], [1.24, 3.546, 16.497], [7.32, 9.104, 15.926], [4.976, 3.307, 15.254], [5.408, 0.64, 15.094], [6.022, 7.921, 19.712], [0.498, 2.874, 14.121], [4.285, 4.182, 17.933], [2.232, 9.255, 13.291], [3.555, 5.717, 14.722], [8.682, 5.38, 14.124], [3.628, 9.217, 16.075], [2.023, 7.103, 13.361], [5.609, 7.493, 17.137], [8.936, 7.323, 14.978], [9.004, 9.397, 13.952], [4.049, 4.043, 13.322]]}, "structure_after_r2SCAN": {"cell_angstrom": [10.5, 10.5, 29.0], "elements": "O O Si O Si O O O O O Si Si O O O O O O O Si O O Si O O O O O Si O O O O Si O Si O Si O O Si O O O Si O O O Si O Si Si Si Si Si O O O O O O O O O Si Si Si Si O Si O Si O O O Hf O O O O O O O Hf Hf O O O O O Hf Hf O O O O O O Hf Hf O O Hf O Hf O O Hf Hf O Hf Hf O O Hf O Hf O O Hf O O O O O O Hf O Hf O O Hf O O O Hf O Hf Hf O O Hf Hf O O La O Tm O O O O La Tm O O O Tm O La O O La Tm", "tags": "11101100100001111100010011001010101110101001101101000000001100000111111121221212111222211121221111211111122112211222122221212222112211121122211211111111111111111111", "positions_angstrom": [[0.544, 3.298, 11.717], [10.206, 4.298, 9.356], [2.152, 0.538, 9.368], [2.556, 7.418, 8.581], [10.428, 1.798, 11.265], [4.833, 2.859, 19.83], [2.048, 0.667, 7.754], [3.734, 3.728, 5.821], [1.753, 9.502, 9.72], [0.396, 8.59, 7.537], [4.088, 7.032, 8.231], [5.14, 9.681, 6.702], [4.251, 5.845, 7.144], [5.002, 10.446, 11.779], [1.092, 0.924, 15.255], [8.283, 4.442, 12.286], [0.077, 7.426, 9.693], [0.193, 5.819, 11.621], [7.866, 5.01, 7.432], [4.957, 4.532, 6.505], [5.914, 10.472, 7.904], [8.24, 10.489, 9.162], [1.022, 4.642, 8.395], [4.654, 8.32, 7.441], [9.371, 3.61, 15.143], [6.333, 8.932, 10.043], [7.579, 8.41, 7.732], [7.849, 2.363, 8.171], [3.683, 3.225, 18.702], [9.134, 9.117, 5.66], [10.352, 1.099, 12.698], [1.551, 3.405, 7.483], [7.186, 4.289, 9.794], [1.189, 8.236, 8.885], [7.231, 9.244, 12.573], [9.784, 7.101, 11.047], [4.949, 7.894, 11.951], [7.139, 3.821, 8.251], [3.47, 5.76, 11.99], [9.204, 5.132, 5.289], [0.612, 4.554, 10.707], [6.347, 9.361, 5.627], [3.873, 10.435, 6.029], [1.942, 4.871, 9.748], [5.974, 9.125, 11.621], [7.524, 7.031, 5.546], [4.591, 2.486, 11.899], [0.995, 1.381, 10.122], [2.306, 0.413, 6.171], [3.63, 1.006, 9.852], [7.704, 5.474, 5.883], [7.001, 9.549, 8.727], [0.225, 5.644, 5.676], [2.143, 3.384, 5.941], [7.676, 8.526, 6.107], [5.615, 3.677, 7.722], [6.231, 4.824, 5.477], [2.024, 1.841, 5.437], [4.754, 6.58, 9.633], [8.962, 1.978, 10.62], [0.423, 7.21, 5.22], [0.58, 5.734, 7.27], [1.295, 9.807, 5.505], [1.266, 4.502, 5.112], [0.193, 8.676, 5.945], [4.735, 6.436, 11.258], [7.478, 5.149, 11.126], [7.852, 1.508, 9.561], [8.283, 6.562, 10.768], [5.952, 2.069, 15.889], [6.34, 1.515, 10.157], [4.891, 1.327, 10.871], [9.673, 6.921, 21.923], [7.432, 2.788, 19.234], [7.923, 9.674, 23.696], [6.176, 8.385, 23.316], [7.389, 4.976, 17.72], [2.678, 4.401, 21.733], [2.977, 8.392, 19.093], [4.427, 1.991, 23.755], [9.8, 1.688, 17.712], [8.004, 0.619, 20.12], [5.42, 1.354, 17.326], [9.68, 3.142, 23.321], [0.925, 0.557, 22.222], [6.181, 4.393, 21.736], [0.929, 1.991, 23.75], [8.615, 7.541, 18.338], [0.807, 0.832, 20.059], [10.088, 5.586, 17.061], [9.674, 8.386, 23.315], [9.585, 5.866, 19.038], [4.42, 9.675, 23.69], [7.924, 7.233, 23.743], [4.424, 0.32, 20.107], [0.773, 5.152, 14.222], [4.738, 5.974, 20.004], [7.766, 5.773, 20.125], [7.925, 5.802, 22.216], [8.049, 7.276, 16.358], [2.909, 6.416, 17.456], [1.721, 10.097, 17.691], [6.281, 4.411, 19.416], [2.662, 2.684, 13.741], [2.572, 10.36, 19.558], [4.422, 7.235, 23.742], [4.425, 4.43, 23.688], [6.126, 1.162, 19.31], [2.571, 8.42, 16.94], [0.921, 9.676, 23.687], [4.424, 5.804, 22.216], [1.579, 5.395, 16.013], [9.725, 3.838, 19.01], [7.929, 1.989, 23.757], [4.426, 0.557, 22.228], [0.927, 4.432, 23.684], [5.898, 9.731, 16.495], [6.179, 9.644, 21.738], [2.676, 6.924, 21.918], [6.18, 3.139, 23.323], [2.678, 1.671, 21.934], [6.358, 9.848, 18.436], [6.175, 6.918, 21.926], [7.199, 5.821, 15.209], [2.673, 9.647, 21.732], [9.677, 4.396, 21.733], [2.678, 3.143, 23.319], [6.178, 1.668, 21.941], [9.494, 1.943, 19.703], [0.83, 6.241, 19.982], [9.676, 1.672, 21.937], [7.927, 0.554, 22.229], [2.547, 4.297, 19.027], [7.46, 2.345, 16.31], [10.051, 8.17, 12.179], [2.674, 8.387, 23.312], [1.462, 7.519, 15.638], [2.783, 6.244, 19.437], [0.924, 5.806, 22.211], [7.93, 4.43, 23.691], [9.669, 9.647, 21.736], [1.198, 1.531, 17.062], [8.803, 3.579, 17.022], [0.926, 7.236, 23.738], [5.988, 5.502, 11.715], [3.433, 0.49, 13.861], [2.904, 1.82, 18.316], [5.286, 5.45, 16.196], [1.393, 3.402, 16.369], [7.665, 9.205, 15.79], [5.274, 3.357, 15.174], [5.743, 0.712, 14.982], [6.558, 7.909, 19.541], [0.631, 2.761, 14.119], [4.805, 4.108, 17.814], [2.277, 9.32, 13.248], [3.456, 5.489, 14.983], [9.011, 5.379, 14.03], [4.008, 9.26, 15.94], [1.887, 7.23, 13.226], [6.002, 7.546, 17.061], [9.286, 7.418, 14.785], [9.108, 9.562, 13.787], [4.137, 4.023, 13.321]]}, "notes_on_the_results": {"known_limit": "Where our DFT code holds a lanthanide's 4f shell in the core, it uses pslibrary's PAW files with an added f projector. That projector was set by agreement with VASP, so a repeat in VASP isn't wholly independent. "}, "run_times": ["melt and quench of 2 cells with the learned potential PET-MAD, 64 runs (164 atoms): 2,121 to 5,505 s each on 4 vCPUs (AMD EPYC, Intel Xeon).", "r²SCAN relaxation in our DFT code, 128 runs (164 atoms): 119 to 1,366 s each on 16 vCPUs (AMD EPYC, Intel Xeon).", "HSE06 single point in our DFT code, 4 runs (164 atoms): 464 to 1,400 s each on 16 vCPUs (AMD EPYC, Intel Xeon)."]}